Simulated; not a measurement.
{"formula": "C10H6Cl6CoN2", "space_group": "P-4b2", "property": "lattice thermal conductivity", "of": {"temperature_K": 300}, "method": {"name": "the phonons' Boltzmann equation by relaxation times, with three-phonon and isotope scattering but none by spins, and wave-like tunnelling between branches, on forces from r²SCAN+rVV10", "program": "The DFT code and phono3py 4.13, with our own scripts for the force constants", "known_error": "In our tests near 300 K, some in PBEsol, crystals that were too anharmonic for this method or had imaginary modes came out at 0.3 to 4 times the measured value."}, "notes": ["Hydrogen's zero-point motion is large, and its effect on the force constants is left out. An element's sites are numbered in the order in which the structure lists them.", "Wavevectors q are in the reciprocal axes of the conventional cell.", "The remaining notes are on the crystal's structure and ground state.", "Without a U, the gap in r²SCAN+rVV10 of a compound with moments on an open d shell can be several times too narrow.", "r²SCAN+rVV10 can choose the wrong magnetic order, or give one to a crystal that really has none."], "caution": "Some of these results are doubtful; see the notes after them.", "values": {"conductivity_W_per_m_K": null}, "structure": {"cell": {"a": 13.591, "c": 3.597}, "sites": [["Co", "2c", 0, 0.5, 0], ["C", "4g", 0.243, 0.743, 0], ["C", "8i", 0.0901, 0.296, 0.1025], ["C", "8i", 0.1614, 0.223, 0.1103], ["N", "4g", 0.3882, 0.8882, 0], ["H", "4g", 0.1867, 0.6867, 0], ["H", "8i", 0.015, 0.281, 0.1841], ["Cl", "4h", 0.0861, 0.5861, 0.5], ["Cl", "8i", 0.1066, 0.87, 0.7389]], "relaxed_in": "r²SCAN+rVV10", "starting_structure": "a measured one from the Crystallography Open Database"}, "ground_state": {"method": "r²SCAN+rVV10", "program": "dft", "energy_above_hull_meV_per_atom": 232, "magnetic_order": "antiferromagnetic"}, "notes_on_the_results": {"notes": ["The conductivity isn't settled, since the fitted force constants give imaginary phonons, among them one of 7i cm⁻¹ at q = (1/4, 1/4, 0) (in the Brillouin zone of P-4b2), with 50% of its kinetic energy on Cl (32% on Cl2 and 18% on Cl1), 26% on C (11% on C2 and 10% on C3) and 15% on Co, which may be the fit's error or a real instability.", "With the imaginary modes simply left out, phono3py gives 0.90 W/(m K) at 300 K, as a mean over directions, with principal values from 0.63 to 1.4. That is by relaxation times and tunnelling, and without four-phonon scattering. It may be far off, and counts as no value. In our test in DFT, five real crystals with modes of up to 110i cm⁻¹ came out at 0.3 to 1.9 times their measured conductivities.", "The forces are those of the antiferromagnetic state that was calculated, at 0 K. Its spins then have less symmetry than the crystal, so the fit averages the force constants over their domains, and misses the harmonic forces by 1.9%. Heat that the spins carry is left out, and so is their scattering of phonons. That scattering would lower the lattice's part, above all where the spins are disordered. In our test at 300 K, MnF₂, MnO and MnTe, and NiO and Fe₂O₃ with a U, came out at 0.7 to 1.4 times their measured conductivities, but Cr₂O₃ at 3.4 times.", "In its harmonic spectrum, by frozen waves, a mode at Γ or on the zone's boundary is too soft, beside the calculation's noise, to be sure of its frequency or that it's real.", "The remaining notes are on the crystal's structure and ground state.", "In its magnetic order, a distortion strains the crystal by up to 0.3% and shifts atoms by up to 0.03 Å, which is averaged out in the structure that is given."]}, "run_times": {"this_property": ["Drawing of randomly displaced supercells: 9 s on 4 vCPUs (Intel Xeon).", "r²SCAN+rVV10 single point, 21 runs (spin-polarised): from 1.9 min (400 atoms, 1 k-point) to 22 min (400 atoms, 4 k-points) on 16 vCPUs, summing to 2.7 h.", "r²SCAN+rVV10 single point (400 atoms, 4 k-points, spin-polarised): 4.2 min on 32 vCPUs (AMD EPYC).", "PBEsol+U single point, 2 runs (100 atoms, 10 k-points, spin-polarised): 24 to 33 s each on 16 vCPUs (AMD EPYC).", "PBEsol+U search for the lowest filling of the orbitals (100 atoms, 4 k-points, spin-polarised, light settings): 3.1 min on 16 vCPUs (AMD EPYC).", "PBEsol+U relaxation, 2 runs (100 atoms, spin-polarised): 84 s (45 k-points, 2 steps) and 95 s (10 k-points, 10 steps) on 16 vCPUs (AMD EPYC).", "PBEsol+U single point with band energies, 2 runs (100 atoms, 45 k-points, spin-polarised): 2.3 min (bands at 23 k-points) and 3.3 min (bands at 15 k-points) on 16 vCPUs.", "PBEsol+U DFPT permittivity and Born charges with their ground state (100 atoms, 10 k-points, 12-point k-mesh for the field's response in a reduced basis, spin-polarised): 21 min on 32 vCPUs (Intel Xeon).", "phono3py, harmonic phonons, after a fit of force constants to given forces (50 atoms, 81 q-points): 5.2 min on 16 vCPUs (AMD EPYC).", "phono3py, phonon Boltzmann transport by relaxation times with three-phonon scattering, after a fit of force constants to given forces (50 atoms, 81 q-points): 7.7 min on 16 vCPUs (AMD EPYC).", "Together these used 64 vCPU-hours."]}}